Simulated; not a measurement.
{"step": "Ru(cyclo[CCHCHCHCH])(Cp)* → Ru(Cp)* + cyclo[CCHCHCHCH]*", "abbreviations": {"Cp": "cyclopentadienyl, C5H5"}, "face": "Ru(10-11)", "about": "Part of a network of reactions for the thermal atomic layer deposition of Ru on itself. The slab was cut from the crystal at rev-vdW-DF2's lattice (a = 2.711, c = 4.276 Å), and is 6.5 Å thick, with its lowest 50% of atoms held. In rev-vdW-DF2 its surface energy is 10% above that of the lowest face that was tried, (0001). In rev-vdW-DF2's tests of this slab with Cl, CO and an adatom, a finer k-mesh than the energies' moved an energy of adsorption by up to 0.02 eV (1.0%), a wider cell (where the site was the same) by 0.008 eV (0.4%), and more held layers by 0.09 eV (4.8%), where the percentages are of those energies' mean size.", "method": "Plane-wave PAW DFT in our DFT code. rev-vdW-DF2 made the structures and vibrations, from starts that learned potentials proposed, and r²SCAN+rVV10, optB88-vdW and RPBE are single points on those structures. optB88-vdW is close kin to rev-vdW-DF2, so their agreement shows little, and RPBE has no dispersion, so it binds large fragments too weakly. A star marks what is adsorbed. Each fragment is alone in its cell on a clean face, where a film that grows is crowded and rough. Energies are electronic, with no zero-point energy unless they say so. The slab is Ru96, with its lowest 48 atoms held, in a cell of 1.59 nm² by 25 Å, with a dipole correction. Its k-mesh is 2×2 shifted for structures and 2×2 shifted for energies, which are extrapolated from a Gaussian smearing of 0.2 eV. Each energy had a search for lower electronic states. rev-vdW-DF2's also tested for a magnet, and the other methods have spin only where it found one. Wavenumbers are with the slab held still, so by the reduced mass the stretch of a bond to one of its atoms is too low, by up to about half where that atom is much the lighter. Reactants and products are each at their lowest found, and apart, from runs that aren't among those timed here. Atoms count as bonded within 1.22 times the sum of their covalent radii plus 0.1 Å, and hollows of different stacking aren't told apart.", "search": "The learned potential PET-MAD began 32 scans, and refined the lowest, which it also tried at 24 other places. Another learned potential climbed from 32 copies of the lowest tops. DFT tried 2 of the lowest paths, and a lower one may exist. Moves between sites and conformers are taken to be faster than the step. One calculator jumped between all these structures, which is the likely cause of any warning on its trajectory's energy.", "known_errors": ["Against 15 barriers of small molecules on Ru, Rh, Ir and NiAl, derived from measurements (three are those of functionals that match molecular beams, one of them RPBE), the mean absolute error was 0.41 eV (46% of the mean size) in rev-vdW-DF2, 0.50 (55%) in r²SCAN+rVV10, 0.35 (39%) in optB88-vdW and 0.16 (18%) in RPBE. On average rev-vdW-DF2 put the 7 from the gas 0.56 eV (77%) too low, the 5 splittings on the surface 0.29 eV (31%) too low and the 3 recombinations 0.28 eV (22%) too high. In rev-vdW-DF2, 29 differences between them of over 0.2 eV (0.87 on average) were 58% off, and 86% had the right sign. So rev-vdW-DF2 missed our pass mark (0.2 eV and 25%, with differences under 50% off and 85% right in sign). RPBE met it. Trends between faces are barely tested. No measured case had a halogen, a precursor or a large ligand, or was on Mo or a silicide.", "In all 26 whole reactions that were checked against tabulated enthalpies (of metal halides, carbonyls and RuO₄), all four methods put the way from the gaseous precursor to the film too far uphill, by a mean 1.6 to 1.9 eV a molecule (47% to 57% of the mean size). Their spread doesn't show this error, and how it's shared among the steps is unknown.", "A random 162 steps were searched again on PET-MAD alone, about three times as hard and from another seed. In rev-vdW-DF2 its top was over 0.1 eV lower (about 14% of a typical barrier) in 24, and that much higher in 11. Only 10 of the lower ones were converged saddles that lead to the products, and those were at most 0.5 eV lower.", "As a test of the program alone, VASP made r²SCAN+rVV10 single points on the same structures for 1099 steps of smaller fragments without spin. Its barriers differed from our DFT code's by a mean 0.004 eV (0.6% of their mean size), and by at most 0.03."], "outcome": "The top is a saddle that was converged on DFT's forces, with a negative curvature along its mode. DFT relaxations from its two sides gave the structures before and after it. Those could stop at 0.05 eV/Å, so either may be a shelf and no true minimum.", "top_above_the_reactants_eV": {"rev-vdW-DF2": 0.61, "r²SCAN+rVV10": 0.65, "optB88-vdW": 0.65, "RPBE": 0.68, "range": "0.07 eV, 11% of their mean size (0.04 eV without RPBE)"}, "reaction_energy_eV": {"rev-vdW-DF2": -0.05, "r²SCAN+rVV10": -0.06, "optB88-vdW": -0.01, "RPBE": -0.11, "range": "0.10 eV, of values near zero (0.05 eV without RPBE)", "signs": "too near zero to tell"}, "rates": {"about": "By transition-state theory, at kT/h over the highest in free energy of the top and the two sides, with no tunnelling, diffusion or count of equivalent paths. Where two fragments meet, a constant is per site, and is to be multiplied by both coverages. The adsorbate's atoms vibrate harmonically on a rigid slab, with imaginary modes and those under 50 cm⁻¹ raised to that, which understates the entropy of what is loosely bound.", "°C": [200, 300, 400], "forward": {"rev-vdW-DF2_zero_point_change_to_the_top_eV": -0.08, "rev-vdW-DF2_prefactor_over_the_top_at_300_°C_per_s": "4.1e+12", "log10_rate_constant_per_s": {"rev-vdW-DF2": [7.0, 8.0, 8.7], "r²SCAN+rVV10": [6.6, 7.7, 8.4], "optB88-vdW": [6.5, 7.6, 8.4], "RPBE": [6.2, 7.4, 8.2], "range": [0.8, 0.6, 0.5], "range_without_RPBE": [0.5, 0.4, 0.3]}}, "backward": {"rev-vdW-DF2_zero_point_change_to_the_top_eV": -0.03, "rev-vdW-DF2_prefactor_over_the_top_at_300_°C_per_s": "3.5e+12", "log10_rate_constant_per_s": {"rev-vdW-DF2": [5.8, 7.0, 7.8], "r²SCAN+rVV10": [5.2, 6.5, 7.5], "optB88-vdW": [5.8, 7.0, 7.8], "RPBE": [4.4, 5.8, 6.8], "range": [1.4, 1.2, 1.0], "range_without_RPBE": [0.6, 0.5, 0.3]}}}, "in_rev-vdW-DF2": {"apart": {"Ru(cyclo[CCHCHCHCH])(Cp)*": "Ru to 4 Ru; C to 1 Ru (×4)", "Ru(Cp)*": "Ru to 4 Ru", "cyclo[CCHCHCHCH]*": "C to 2 Ru (×2); C to 1 Ru (×3)"}, "along_the_path": {"before": {"eV_against_the_top_on_the_structures_mesh": -0.43, "parting_Ru1–C12_Å": 2.06, "bonded": "Ru to 4 Ru; C to 1 Ru (×5)"}, "top": {"eV_against_the_top_on_the_structures_mesh": 0.0, "parting_Ru1–C12_Å": 2.63, "bonded": "Ru to 4 Ru; C to 2 Ru (×2); C to 1 Ru (×3)"}, "after": {"eV_against_the_top_on_the_structures_mesh": -0.47, "parting_Ru1–C12_Å": 3.45, "bonded": "Ru to 4 Ru; C to 3 Ru; C to 1 Ru (×4)"}}, "at_the_top": {"bonds_to_the_slab_Å": {"Ru1–Ru(s)": [2.48, 2.55, 2.76, 2.78], "C12–Ru(s)": [2.06, 2.45], "C13–Ru(s)": [2.13], "C15–Ru(s)": [2.27], "C17–Ru(s)": [2.42, 2.42], "C19–Ru(s)": [2.13]}, "own_bonds_Å": {"Ru1–C2": 2.25, "Ru1–C4": 2.24, "C2–C4": 1.43, "Ru1–C6": 2.23, "C4–C6": 1.44, "Ru1–C8": 2.26, "C6–C8": 1.43, "Ru1–C10": 2.26, "C2–C10": 1.44, "C8–C10": 1.43, "C12–C13": 1.46, "C13–C15": 1.47, "C15–C17": 1.49, "C12–C19": 1.5, "C17–C19": 1.47}, "bader_charge_e": -0.47, "bader_charges_e": {"Ru1": 0.33, "C2": -0.09, "C4": -0.1, "C6": -0.1, "C8": -0.09, "C10": -0.1, "C12": -0.28, "C13": -0.13, "C15": -0.15, "C17": -0.18, "C19": -0.14}, "work_function_eV": {"clean": 5.2, "with_it": 4.31}, "d_band_centre_of_the_bonded_atoms_when_clean_eV": -1.38, "largest_move_of_a_slab_atom_Å": 0.15, "wavenumbers_cm-1": "150i 49 59 74 107 117 142 153 178 249 319 323 342 370 409 523 553 560 584 679 693 726 748 778 780 788 802 804 815 827 870 875 891 920 938 982 983 994 1039 1042 1093 1098 1169 1200 1223 1242 1267 1336 1337 1394 1404 2928 2957 3041 3061 3126 3136 3142 3151 3157", "structure_Å": "Ru1 0.00 0.00 1.73; C2 1.21 -1.18 3.22; H3 1.66 -2.13 2.98; C4 -0.11 -0.98 3.74; H5 -0.83 -1.76 3.96; C6 -0.31 0.43 3.90; H7 -1.21 0.91 4.26; C8 0.89 1.11 3.49; H9 1.06 2.18 3.49; C10 1.82 0.11 3.07; H11 2.83 0.30 2.71; C12 -2.52 0.76 1.63; C13 -2.66 2.20 1.82; H14 -1.88 2.85 2.23; C15 -4.08 2.57 1.84; H16 -4.44 3.38 2.49; C17 -4.85 1.30 1.80; H18 -5.81 1.20 2.34; C19 -3.89 0.19 1.81; H20 -4.07 -0.75 2.34; Ru(s) 1.97 0.11 -0.23; Ru(s) 0.24 -1.94 -0.22; Ru(s) 0.06 1.90 0.04; Ru(s) -1.79 -0.33 0.04; Ru(s) -2.59 2.24 -0.32; Ru(s) -4.65 3.91 0.09; Ru(s) -4.40 0.11 -0.26; Ru(s) -6.44 1.83 0.04"}}, "notes": ["Whatever has over nine atoms other than H is in a wider cell than the rest. Each energy is taken against its own cell's clean slab."], "doubts": ["Some of these results are doubtful; see the notes after them."], "notes_on_the_results": {"doubts": ["Ru(cyclo[CCHCHCHCH])(Cp)* has a ring that lies on the slab, and holds its Ru by only one carbon, so it's well on the way to splitting."]}, "run_times": ["a search for a fragment's poses with the learned potential PET-MAD (116 atoms): 1,142 s on 16 vCPUs (Intel Xeon).", "a search for a step's saddles with the learned potential PET-MAD (116 atoms): 882 s on 16 vCPUs (AMD EPYC).", "rev-vdW-DF2 search for a saddle and its ends in our DFT code, with the learned potential PET-MAD choosing the steps (116 atoms): 1,616 s on 16 vCPUs (AMD EPYC).", "rev-vdW-DF2 relaxation of a slab in our DFT code (96 atoms): 107 s on 16 vCPUs (Intel Xeon).", "rev-vdW-DF2 single point on a slab in our DFT code, with a search for lower electronic states, 3 runs (96 to 116 atoms): 45 to 496 s each on 16 vCPUs (AMD EPYC, Intel Xeon).", "r²SCAN+rVV10 single point on a slab in our DFT code, with a search for lower electronic states, 2 runs (96 to 116 atoms): 305 to 422 s each on 16 vCPUs (AMD EPYC, Intel Xeon).", "optB88-vdW single point on a slab in our DFT code, with a search for lower electronic states, 2 runs (96 to 116 atoms): 58 to 134 s each on 16 vCPUs (AMD EPYC, Intel Xeon).", "RPBE single point on a slab in our DFT code, with a search for lower electronic states, 2 runs (96 to 116 atoms): 39 to 66 s each on 16 vCPUs (AMD EPYC, Intel Xeon).", "searches for saddles and their ends with a learned potential, and not DFT (116 atoms): 32 s on one shared H100.", "rev-vdW-DF2 force constants of an adsorbate by finite differences in our DFT code, 4 runs (116 atoms): 943 to 3,902 s each on 16 vCPUs (AMD EPYC, Intel Xeon)."]}